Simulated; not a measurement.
{"fragment": "CH3N", "formula": "CH3N", "face": "CsCl-type RuSi(110)", "about": "Part of a network of reactions for the thermal atomic layer deposition of RuSi on itself. The slab was cut from the crystal at rev-vdW-DF2's lattice (a = 2.931 Å), and is 6.3 Å thick, with its lowest 50% of atoms held and Ru and Si outermost. In rev-vdW-DF2 it had the lowest surface energy of 8 endings of 5 low-index faces that aren't polar, each in its smallest cell, at chemical potentials midway between those of the film's equilibria with its two neighbouring solids. In rev-vdW-DF2's tests of this slab with Cl, CO and an adatom, a finer k-mesh than the energies' moved an energy of adsorption by up to 0.03 eV (1.5%), a wider cell (where the site was the same) by 0.02 eV (1.1%), and more held layers by 0.04 eV (2.2%), where the percentages are of those energies' mean size. The film is taken to be this form of the crystal, though it may grow in another, or be amorphous.", "method": "Plane-wave PAW DFT. rev-vdW-DF2 made the structures and vibrations, from starts that learned potentials proposed, and r²SCAN+rVV10, optB88-vdW and RPBE are single points on those structures. optB88-vdW is close kin to rev-vdW-DF2, so their agreement shows little, and RPBE has no dispersion, so it binds large fragments too weakly. A star marks what is adsorbed. Each fragment is alone in its cell on a clean face, where a film that grows is crowded and rough. Energies are electronic, with no zero-point energy unless they say so. The slab is Ru32Si32, with its lowest 32 atoms held, in a cell of 0.97 nm² by 22.5 Å, with a dipole correction. Its k-mesh is 2×2 shifted for structures and 3×3 for energies, which are extrapolated from a Gaussian smearing of 0.2 eV. Each energy had a search for lower electronic states. rev-vdW-DF2's also tested for a magnet, and the other methods have spin only where it found one. Free molecules and solids were relaxed in rev-vdW-DF2 too, in cells and meshes of their own, and each method has one cutoff for them and the slab. Atoms count as bonded within 1.22 times the sum of their covalent radii plus 0.1 Å, and hollows of different stacking aren't told apart. Wavenumbers are with the slab held still, so by the reduced mass the stretch of a bond to one of its atoms is too low, by up to about half where that atom is much the lighter.", "search": "The learned potential PET-MAD relaxed 40 starts, which were made by docking it at random sites. It then tried 16 changes to the lowest. Another learned potential relaxed 96 more starts. DFT relaxed 3 of the proposed structures.", "known_errors": ["Against 9 binding energies of H, O and small molecules on Ru, Rh and Ir, derived from measurements, the mean absolute error was 0.33 eV (29% of the mean size) in rev-vdW-DF2, 0.49 (43%) in r²SCAN+rVV10, 0.33 (29%) in optB88-vdW and 0.29 (25%) in RPBE. In rev-vdW-DF2, all of them were too strong. RPBE's error is mostly that of NH₃ and two alkanes, which it binds too weakly or not at all. In rev-vdW-DF2, 7 differences between them of over 0.2 eV (0.61 on average) were 25% off, and 100% had the right sign. So rev-vdW-DF2 missed our pass mark (0.2 eV and 25%, with differences under 50% off and 85% right in sign). Trends between faces are barely tested. No measured case had a halogen, a precursor or a large ligand, or was on Mo or a compound.", "A random 75 early fragments were searched again, about three times as hard and from another seed. In rev-vdW-DF2 that found a state over 0.1 eV lower (3% of a mean formation energy) in 6 of them, by at most 0.8 eV. The larger ones among them had had about 50 to 65 starts on PET-MAD, where later ones have 112."], "first_starts_that_became_something_else_on_PET-MAD": {"HCN* + 2 H*": 2}, "formation_energy_eV": {"reaction": "CH4(g) + NH3(g) → CH3N* + 2 H2(g)", "rev-vdW-DF2": 0.58, "r²SCAN+rVV10": 0.69, "optB88-vdW": 0.54, "RPBE": 1.51, "range": "0.97 eV, 117% of their mean size (0.15 eV without RPBE)", "signs": "agree"}, "in_rev-vdW-DF2": {"bonded": "N to 2 Ru and 1 Si", "bonds_to_the_slab_Å": {"N5–Si(s)": [1.76], "N5–Ru(s)": [2.11, 2.11]}, "own_bonds_Å": {"C1–H2": 1.1, "C1–H3": 1.1, "C1–H4": 1.1, "C1–N5": 1.46}, "bader_charge_e": -1.04, "bader_charges_e": {"C1": 0.33, "H2": 0.02, "H3": 0.02, "H4": 0.02, "N5": -1.44}, "work_function_eV": {"clean": 5.14, "with_it": 4.74}, "d_band_centre_of_the_bonded_atoms_when_clean_eV": -1.33, "largest_move_of_a_slab_atom_Å": 0.32, "wavenumbers_cm-1": "142 166 198 362 401 582 1052 1076 1119 1385 1421 1428 2904 2963 3000", "poses_and_their_eV_above_it_on_the_structures_mesh": [["N to 2 Ru and 1 Si", 0.0], ["N to 1 Ru and 2 Si", 0.47]], "structure_Å": "C1 0.00 0.00 2.49; H2 0.08 1.04 2.86; H3 0.85 -0.58 2.87; H4 -0.94 -0.44 2.86; N5 0.01 -0.01 1.02; Si(s) -1.15 0.81 -0.01; Ru(s) 1.70 0.53 -0.12; Ru(s) 0.07 -1.79 -0.12"}, "run_times": ["a search for a fragment's poses with the learned potential PET-MAD (69 atoms): 159 s on 16 vCPUs (AMD EPYC).", "relaxations with a learned potential, and not DFT (69 atoms): 10 s on one shared H100.", "rev-vdW-DF2 relaxation of a slab, 4 runs (64 to 69 atoms): 22 to 101 s each on 16 vCPUs (AMD EPYC, Intel Xeon).", "rev-vdW-DF2 single point on a slab, with a search for lower electronic states, 3 runs (64 to 69 atoms): 13 to 151 s each on 16 vCPUs (AMD EPYC).", "r²SCAN+rVV10 single point on a slab, with a search for lower electronic states, 2 runs (64 to 69 atoms): 57 to 85 s each on 16 vCPUs (AMD EPYC).", "optB88-vdW single point on a slab, with a search for lower electronic states, 2 runs (64 to 69 atoms): 25 to 32 s each on 16 vCPUs (AMD EPYC).", "RPBE single point on a slab, with a search for lower electronic states, 2 runs (64 to 69 atoms): 15 to 65 s each on 16 vCPUs (AMD EPYC, Intel Xeon).", "rev-vdW-DF2 force constants of an adsorbate by finite differences in the DFT code (69 atoms): 343 s on 16 vCPUs (AMD EPYC)."]}